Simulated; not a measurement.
{"formula": "Nb2FeIn", "space_group": "P4/mmm", "property": "altermagnetism and spin splitting", "method": {"name": "r²SCAN", "program": "dft", "known_error": "Its classing of a given order agreed with a second analysis for all 137 antiferromagnets in our tests, so it is as sure as the calculated order and structure."}, "notes": ["In the calculated order, spins are opposed in half of the Fe–Fe pairs at 2.96 Å and in all at 4.19 Å. The real crystal's pattern can be another.", "The remaining notes are on the crystal's structure and ground state.", "r²SCAN puts the magnetic metals Cr, Fe and Co too low in energy beside many of their compounds, so one that has been made can seem unstable, most of all where that element is among its competing phases.", "r²SCAN can give a metal moments that are too large, or that the real one lacks, and can choose the wrong order."], "caution": "The crystal's structure or ground state is in some doubt; see the notes after the results.", "structure": {"cell": {"a": 2.96, "c": 7.802}, "sites": [["Nb", "2g", 0, 0, 0.2061], ["Fe", "1c", 0.5, 0.5, 0], ["In", "1d", 0.5, 0.5, 0.5]], "relaxed_in": "r²SCAN", "starting_structure": "a calculated one from the Alexandria database"}, "values": {"is_altermagnet": false, "largest_spin_moment_within_a_sphere_μB": 2.0}, "ground_state": {"method": "r²SCAN", "program": "dft", "energy_above_hull_meV_per_atom": 71, "magnetic_order": "antiferromagnetic"}, "notes_on_the_results": {"notes": ["It isn't an altermagnet, since a translation takes one spin's atoms to the other's, which makes the two spins' bands the same at every k-point. None of the orders that were searched is one.", "The remaining notes are on the crystal's structure and ground state.", "In its magnetic order, a distortion strains the crystal by up to 0.7%, which is averaged out in the structure that is given."]}}